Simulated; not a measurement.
{"formula": "Au2GeSb", "space_group": "R-3m", "property": "optical response and colour of a metal", "method": {"name": "r²SCAN", "program": "dft", "known_error": "In our tests on 21 metals, its reflectance near 633 nm missed the measured one by 4 percentage points in the median, but by 19 to 28 in copper, TiN and AuAl₂, and in an earlier test by 38 in VN."}, "notes": ["The spectrum is that of independent particles, without local fields or spin–orbit coupling. The free electrons' damping isn't calculated, but taken as 0.1 eV. The transitions between bands are smeared by 0.1 eV, and their lifetimes, which would smooth peaks and dips, are left out.", "A reflectance is a flat surface's at normal incidence, and the colour is that of its mirror reflection in daylight. They and ε are means over polarisations. The film is free-standing and has that mean ε, and the sunlight is AM1.5G. The sphere is far smaller than the wavelength, and a value for a range is a mean over photon energy.", "r²SCAN puts the filled d bands of Au too high, so any transitions from them begin too low, in a true metal by some tenths of an eV.", "The lowest plasmon is taken as the first energy at which ε₁ rises through zero with an ε₂ under 2, or under 5 if that zero is sharp. The strongest peak of energy loss can lie far higher. Over 8 eV ε₁ often grazes zero, so the plasmon can be many eV wide, and another zero could have counted. Its energy hasn't been tested against measurement."], "structure": {"cell": {"a": 3.955, "c": 18.704}, "sites": [["Au", "6c", 0, 0, 0.2588], ["Ge", "3a", 0, 0, 0], ["Sb", "3b", 0, 0, 0.5]], "relaxed_in": "r²SCAN", "starting_structure": "a calculated one from the Alexandria database"}, "values": {"unscreened_plasma_energy_of_free_electrons_eV": 8.97, "least_unscreened_plasma_energy_over_polarisations_eV": 8.44, "polarisation_of_plasmon_and_onset": "none, as they are those of the mean ε", "lowest_plasmon_eV": 10.17, "interband_onset_eV": null, "reflectance_percent": {"450 nm": 81, "550 nm": 79, "633 nm": 80, "650 nm": 80}, "permittivity_at_633_nm": {"ε1": -27, "ε2": 23}, "interband_ε2": {"0.5 eV": 112, "0.75 eV": 67, "1 eV": 35, "1.25 eV": 28, "1.5 eV": 27, "2 eV": 21, "3 eV": 7.7, "5 eV": 3.3}, "plasmonic_quality_−ε1/ε2_at_633_nm": 1.2, "colour_CIELAB": {"L*": 91, "a*": 1, "b*": -1, "C*": 1}, "sunlight_absorbed_by_an_opaque_piece_percent": 16, "daylight_through_a_10_nm_film_percent": 15, "width_of_hyperbolic_range_eV": 0.0, "absorption_of_a_small_sphere_in_water_um2_per_um3": {"400 to 700 nm": 7.1, "700 to 1350 nm": 1.7}, "mean_interband_ε2_from_800_to_2500_nm": 49}, "ground_state": {"method": "r²SCAN", "program": "dft", "energy_above_hull_meV_per_atom": 105, "magnetic_order": "none"}, "notes_on_the_results": {"notes": ["The free electrons' plasma energy is 8.97 eV (9.2 across c and 8.4 along c). With the transitions between bands, the lowest plasmon lies at 10.17 eV, where the mean ε₁ rises through zero and ε₂, with the free electrons' part, is 1.5.", "The mean ε₂ of the transitions between bands is already over 1 at 0.3 eV, the lowest energy that is looked at, so no onset is given. A clear window, in which it stays under 1 just above the plasmon, is looked for only where the plasmon lies under 5 eV.", "At 633 nm, depending on the polarisation, it reflects 79% across c and 81% along c, a contrast of 2 points.", "The absorption of a small sphere of it in water has no strong, clear peak between 0.5 and 5 eV, but rises to 157 μm² per μm³ by 5 eV. The sphere's plasmon needs ε₁ near −3.5 and a small ε₂."]}, "run_times": {"this_property": ["r²SCAN single point with independent-particle optics (4 atoms, 864 k-points, 60 bands, k·p interpolation between the k-points): 29 s on 4 vCPUs (AMD EPYC)."]}}